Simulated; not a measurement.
{"formula": "KHF2", "space_group": "I4/mcm", "property": "point defect", "of": {"defect": "Na on K's site"}, "method": {"name": "HSE06 supercell at one k-point, with the atoms held where r²SCAN left them after a search in PBEsol, and corrected for its size", "program": "VASP 6.6.1, with our DFT code for the band gap and the permittivities, and pydefect 0.10.1 for the correction", "known_error": "This sort of defect wasn't checked systematically, but donors' levels deeper than 0.1 eV were 0.3 eV from measured ones on average, and anion vacancies' 0.5 eV; it binds localised holes less deeply than our study in r²SCAN, by up to 2 eV in the widest gaps."}, "notes": ["Charges from +2 to −2 were calculated, in a supercell of 64 atoms whose images lie 10.4 Å apart. There, at one mean-value k-point, away from Γ, VASP relaxed 15 defect structures with PBEsol, and then, with r²SCAN, the best at each charge that the defect held. A relaxation stops, often at its first step in the second functional, once it is predicted to gain under 4 meV more in the first or 8 meV in the second, and that gain is counted. One that runs out of steps may have up to 50 meV left. The size correction (after Kumagai and Oba) uses a static permittivity of 4.5 to 6.9 by axis.", "An electron that might trap itself beside it wasn't sought. Only the nearest neighbours are listed, so longer bonds may be left out.", "The remaining notes are on the crystal's structure and ground state.", "The gap of a halide in r²SCAN is typically 25 to 35% too narrow, by our tests."], "caution": "Some of these results are doubtful; see the notes after them.", "values": {"host_band_gap_eV": 9.4, "stable_charges": [1, 0], "transition_levels": [{"charges": "+1/0", "above_valence_band_eV": 0.92, "below_conduction_band_eV": 8.48}]}, "structure": {"cell": {"a": 5.615, "c": 6.731}, "sites": [["K", "4a", 0, 0, 0.25], ["H", "4d", 0, 0.5, 0], ["F", "8h", 0.1434, 0.6434, 0]], "relaxed_in": "r²SCAN", "starting_structure": "a measured one from the Crystallography Open Database"}, "ground_state": {"method": "r²SCAN", "program": "our DFT code", "energy_above_hull_meV_per_atom": 0, "magnetic_order": "none"}, "notes_on_the_results": {"notes": ["VASP then ran HSE06 on two of the defect's structures and on the perfect cell, with the atoms held. Those are the states that were stable in r²SCAN or might become so, and the hybrid hasn't tested any other charge. The valence-band top is the perfect cell's highest level, moved by r²SCAN's step from its k-point to the true top, and the gap of 9.4 eV is HSE06's by our DFT code.", "As the Fermi level rises through the gap, the defect's charge goes from +1 to 0. (+1/0) lies 0.92 eV above the valence-band top and 8.48 eV below the conduction-band bottom. No negative state was found to be stable in the gap.", "Counting from the valence-band top, the study from r²SCAN's energies, in the same gap, has (+1/0) at 2.75 eV. That study's energy at a charge of +1 isn't plain r²SCAN's, whose self-interaction tends to spread a carrier. The trapped hole's energy is taken from its orbital, as calculated in the same structure without that carrier.", "At a charge of 0, it has 8 F at 2.54 to 2.59 Å and 8 H at 3.17 Å, where K had 8 F at 2.74 Å and 8 H at 3.27 Å. At a charge of +1, with one unpaired electron and 97% of the atoms' spin on two F, it has 8 F at 2.36 to 2.70 Å and 8 H at 2.99 to 3.43 Å, where K had 8 F at 2.74 Å and 8 H at 3.27 Å, and one H atom has moved 1.3 Å off its site.", "With self-interaction taken out, the study in r²SCAN traps a hole 2.75 eV from the valence-band top, at a charge of +1. Methods can differ by half an eV or more on such a carrier, even on one structure.", "HSE06 often makes so wide a gap too narrow, by a few tenths of an eV or, in the widest, by over 2 eV, so levels may lie further from one edge or both than is given, and one just inside the true gap may be missed."]}, "run_times": {"this_property": ["Our DFT code, r²SCAN single point (8 atoms, 5×5×5 k-mesh): 5 s on 4 vCPUs (AMD EPYC).", "Our DFT code, HSE06 single point with band energies, 2 runs (8 atoms, 75 k-points): 11 s (bands at 1 k-point) and 13 s (bands at 2 k-points) on 16 vCPUs (AMD EPYC).", "Our DFT code, r²SCAN single point with band energies (8 atoms, 6×6×6 k-mesh, bands at 4 k-points): 6 s on 4 vCPUs (AMD EPYC).", "Our DFT code, r²SCAN DFPT Γ-point phonons, permittivity and Born charges with their ground state (8 atoms, 5×5×5 k-mesh, further k-points of its own for the field's response): 14 s on 16 vCPUs (AMD EPYC).", "pydefect, finite-size charge corrections, 21 runs: 2 to 4 s each on 4 vCPUs, summing to 51 s.", "Its runs, timed or not, include those on the perfect crystal, and the semilocal search for the defect's structures."]}}